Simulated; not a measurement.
{"formula": "C15H18ClF2NO", "space_group": "C2", "property": "effective masses", "method": {"name": "r²SCAN+rVV10 without spin–orbit coupling or phonons, as the bare bands' conductivity masses, averaged over each edge's carriers at 300 K", "program": "The DFT code and BoltzTraP2 26.3.1"}, "notes": ["A carrier's mass is the harmonic mean over directions.", "The distance to the next band is the least at one k-point, among the states within 0.1 eV of the edge.", "A density-of-states mass gives the effective density of states at 300 K, and can lie under the conductivity mass where a band isn't parabolic.", "Values are capped at 50 mₑ. A heavier mass is only rough, and the interpolation's noise can make it far too light.", "Coordinates of k are in the reciprocal axes of the conventional cell.", "The remaining notes are on the crystal's structure and ground state.", "In a crystal of molecules, the gap in r²SCAN+rVV10 was typically 35 to 45% narrower than by G₀W₀ in our tests."], "caution": "Some of these results are doubtful; see the notes after them.", "structure": {"cell": {"a": 14.669, "b": 11.413, "c": 8.807, "beta": 117.15}, "sites": [["C", "4c", 0.0647, 0, 0.3286], ["C", "4c", 0.071, 0.3934, 0.8328], ["C", "4c", 0.0872, 0.6639, 0.301], ["C", "4c", 0.1123, 0.9893, 0.2089], ["C", "4c", 0.1183, 0.2485, 0.6965], ["C", "4c", 0.123, 0.6198, 0.1907], ["C", "4c", 0.1239, 0.488, 0.7804], ["C", "4c", 0.1374, 0.6347, 0.4733], ["C", "4c", 0.148, 0.0912, 0.1471], ["C", "4c", 0.1399, 0.9527, 0.5042], ["C", "4c", 0.1757, 0.3344, 0.6409], ["C", "4c", 0.2099, 0.5496, 0.2531], ["C", "4c", 0.2223, 0.5602, 0.535], ["C", "4c", 0.2275, 0.0188, 0.2847], ["C", "4c", 0.2387, 0.0202, 0.5747], ["H", "4c", -0.0071, 0.9511, 0.275], ["H", "4c", 0.0042, 0.4312, 0.8384], ["H", "4c", 0.0207, 0.7213, 0.2531], ["H", "4c", 0.0469, 0.092, 0.3382], ["H", "4c", 0.0709, 0.5223, 0.6556], ["H", "4c", 0.0864, 0.6449, 0.0574], ["H", "4c", 0.087, 0.1795, 0.6008], ["H", "4c", 0.0894, 0.9153, 0.1213], ["H", "4c", 0.1124, 0.6723, 0.5613], ["H", "4c", 0.1231, 0.3571, 0.958], ["H", "4c", 0.1082, 0.9563, 0.5947], ["H", "4c", 0.1257, 0.3698, 0.5151], ["H", "4c", 0.1525, 0.5606, 0.8709], ["H", "4c", 0.1704, 0.2099, 0.8192], ["H", "4c", 0.1545, 0.8598, 0.493], ["H", "4c", 0.2407, 0.5177, 0.1696], ["H", "4c", 0.2427, 0.2933, 0.6406], ["H", "4c", 0.2374, 0.8979, 0.1134], ["O", "4c", 0.0346, 0.303, 0.708], ["N", "4c", 0.2127, 0.4351, 0.7644], ["Cl", "4c", 0.1617, 0.8078, 0.9015], ["F", "4c", 0.1312, 0.2008, 0.1834], ["F", "4c", 0.1403, 0.0874, 0.9888]], "relaxed_in": "r²SCAN+rVV10", "starting_structure": "a measured one from the Crystallography Open Database"}, "values": {"electron_mass_mₑ": 4.2, "electron_masses_by_direction_mₑ": {"at 6° from the normal to the ab plane": 3.5, "along b": 3.8, "at 6° from a": 6.5}, "electron_density_of_states_mass_mₑ": 3.4, "effective_density_of_conduction_states_at_300_K_per_cm3": 1.6e+20, "conduction_bottom_at": "Γ", "distance_to_the_next_conduction_band_eV": 0.14, "hole_mass_mₑ": 24, "hole_masses_by_direction_mₑ": {"at 14° from [101]": 9.9, "along b": "over 50", "at 17° from [10−1]": "over 50"}, "hole_density_of_states_mass_mₑ": 14, "effective_density_of_valence_states_at_300_K_per_cm3": 1.4e+21, "valence_top_at": "zone-boundary point k = (1, 0, 0)", "distance_to_the_next_valence_band_eV": 0.01}, "ground_state": {"method": "r²SCAN+rVV10", "program": "dft", "energy_above_hull_meV_per_atom": 225, "magnetic_order": "none"}, "notes_on_the_results": {"notes": ["Holes, whose edge lies at the zone-boundary point k = (1, 0, 0): 9.95 mₑ at 14° from [101], 70 along b and 120 at 17° from [10−1], with a harmonic mean of 24.4. Their density-of-states mass, with all bands and valleys, is 14.4 mₑ. At the edge's own wavevector, the next band lies 0.12 eV lower. Among the states within 0.1 eV of the edge, that vertical distance falls to about 0.01 eV.", "HSE06 puts the valence top at zone-boundary point k = (1, 0, −0.5), so the holes' masses may differ from these.", "The remaining notes are on the crystal's structure and ground state.", "Its volume ends 6% smaller than in the measured structure from which it began. The calculation leaves out thermal and zero-point expansion."], "on_the_method": {"known_error": "We have no test on crystals of molecules or on bands as narrow as its electrons' and holes', whose masses depend strongly on the functional, and whose real carriers often hop as small polarons."}}, "run_times": {"this_property": ["r²SCAN+rVV10 single point with band energies, 5 runs (76 atoms, 18 k-points): from 39 s (bands at 27 k-points) to 4.1 min (bands at 320 k-points) on 16 vCPUs, summing to 13 min.", "BoltzTraP2, band interpolation and Boltzmann transport (76 atoms, 11 bands, 289 irreducible k-points): 4 s on 4 vCPUs (AMD EPYC).", "Together these used 3.5 vCPU-hours."]}}